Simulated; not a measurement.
{"step": "SiH4* → SiH3* + H*", "face": "Mo(321)", "about": "Part of a network of reactions for the thermal atomic layer deposition of Mo on itself. The slab was cut from the crystal at rev-vdW-DF2's lattice (a = 3.149 Å), and is 8.2 Å thick, with its lowest 45% of atoms held. It has narrow (110) terraces, between close-packed steps. In rev-vdW-DF2's tests of this slab with Cl, CO and an adatom, a finer k-mesh than the energies' moved an energy of adsorption by up to 0.02 eV (0.9%), a wider cell (where the site was the same) by 0.010 eV (0.5%), and more held layers by 0.007 eV (0.4%), where the percentages are of those energies' mean size.", "method": "Plane-wave PAW DFT in our DFT code. rev-vdW-DF2 made the structures and vibrations, from starts that learned potentials proposed, and r²SCAN+rVV10, optB88-vdW and RPBE are single points on those structures. optB88-vdW is close kin to rev-vdW-DF2, so their agreement shows little, and RPBE has no dispersion, so it binds large fragments too weakly. A star marks what is adsorbed. Each fragment is alone in its cell on a clean face, where a film that grows is crowded and rough. Energies are electronic, with no zero-point energy unless they say so. The slab is Mo66, with its lowest 30 atoms held, in a cell of 1.11 nm² by 25 Å, with a dipole correction. Its k-mesh is 2×2 shifted for structures and 3×3 for energies, which are extrapolated from a Gaussian smearing of 0.2 eV. Each energy had a search for lower electronic states. rev-vdW-DF2's also tested for a magnet, and the other methods have spin only where it found one. Wavenumbers are with the slab held still, so by the reduced mass the stretch of a bond to one of its atoms is too low, by up to about half where that atom is much the lighter. Reactants and products are each at their lowest found, and apart, from runs that aren't among those timed here. For a metal complex that any cycle doses, a whole silane, H2, O2, O3 and N2O, that is only among the forms in which it lands from the gas. Free molecules and solids were relaxed in rev-vdW-DF2 too, in cells and meshes of their own, and each method has one cutoff for them and the slab. Atoms count as bonded within 1.22 times the sum of their covalent radii plus 0.1 Å, and hollows of different stacking aren't told apart.", "search": "The learned potential PET-MAD began 18 scans and 40 guesses with the bonds half made, and refined the lowest. DFT tried 1 of the lowest paths, and a lower one may exist. Moves between sites and conformers are taken to be faster than the step. One calculator jumped between all these structures, which is the likely cause of any warning on its trajectory's energy.", "known_errors": ["Against 15 barriers of small molecules on Ru, Rh, Ir and NiAl, derived from measurements (three are those of functionals that match molecular beams, one of them RPBE), the mean absolute error was 0.41 eV (46% of the mean size) in rev-vdW-DF2, 0.50 (55%) in r²SCAN+rVV10, 0.35 (39%) in optB88-vdW and 0.16 (18%) in RPBE. On average rev-vdW-DF2 put the 7 from the gas 0.56 eV (77%) too low, the 5 splittings on the surface 0.29 eV (31%) too low and the 3 recombinations 0.28 eV (22%) too high. In rev-vdW-DF2, 29 differences between them of over 0.2 eV (0.87 on average) were 58% off, and 86% had the right sign. So rev-vdW-DF2 missed our pass mark (0.2 eV and 25%, with differences under 50% off and 85% right in sign). RPBE met it. Trends between faces are barely tested. No measured case had a halogen, a precursor or a large ligand, or was on Mo or a silicide.", "A random 162 steps were searched again on PET-MAD alone, about three times as hard and from another seed. In rev-vdW-DF2 its top was over 0.1 eV lower (about 14% of a typical barrier) in 24, and that much higher in 11. Only 10 of the lower ones were converged saddles that lead to the products, and those were at most 0.5 eV lower.", "As a test of the program alone, VASP made r²SCAN+rVV10 single points on the same structures for 1099 steps of smaller fragments without spin. Its barriers differed from our DFT code's by a mean 0.004 eV (0.6% of their mean size), and by at most 0.03."], "outcome": "On the lowest proposed path DFT couldn't converge this step's saddle, so the barrier is only an estimate, which may be too high or too low. The top is no stationary point: DFT relaxed it with its reacting coordinates held where PET-MAD's path was highest, and with springs on any other bond within the adsorbate that was about to part. Its distances from the slab were held too, as a first relaxation slid away from that point or was otherwise unsound. ", "in_rev-vdW-DF2": {"apart": {"H*": "H to 2 Mo", "SiH3*": "Si to 6 Mo; H to 1 Mo (×2)"}, "at_the_top": {"bonds_to_the_slab_Å": {"Si1–Mo(s)": [2.51, 2.52, 2.53], "H2–Mo(s)": [1.87], "H3–Mo(s)": [1.83], "H5–Mo(s)": [1.83]}, "own_bonds_Å": {"Si1–H2": 1.69, "Si1–H3": 1.64, "Si1–H4": 1.49, "Si1–H5": 1.75}, "bader_charge_e": -0.65, "bader_charges_e": {"Si1": 1.6, "H2": -0.55, "H3": -0.57, "H4": -0.62, "H5": -0.51}, "work_function_eV": {"clean": 4.45, "with_it": 4.53}, "d_band_centre_of_the_bonded_atoms_when_clean_eV": -0.17, "largest_move_of_a_slab_atom_Å": 0.15, "wavenumbers_cm-1": "88 199 282 329 349 538 595 668 977 1127 1371 1418 1509 1526 2135", "structure_Å": "Si1 0.00 0.00 1.55; H2 -0.45 1.60 1.83; H3 -1.46 -0.56 1.05; H4 -0.26 -0.46 2.95; H5 1.72 -0.13 1.85; Mo(s) -0.97 -0.46 -0.72; Mo(s) 2.04 0.04 0.05; Mo(s) -0.01 2.05 0.07"}}, "notes": ["SiH4* has no energy, as it relaxed to SiH2* + 2 H*."], "doubts": ["Some of these results are doubtful; see the notes after them."], "notes_on_the_results": {"doubts": ["On PET-MAD the molecule broke as it landed in 27 of 32 tries, so it probably also has a faster way to split than this one."]}, "run_times": ["a search for a fragment's poses with the learned potential PET-MAD (71 atoms): 229 s on 16 vCPUs (AMD EPYC).", "a search for a step's saddles with the learned potential PET-MAD (71 atoms): 276 s on 16 vCPUs (AMD EPYC).", "rev-vdW-DF2 search for a saddle and its ends in our DFT code, with the learned potential PET-MAD choosing the steps (71 atoms): 1,417 s on 16 vCPUs (AMD EPYC).", "rev-vdW-DF2 relaxation of a slab in our DFT code (66 atoms): 29 s on 16 vCPUs (AMD EPYC).", "rev-vdW-DF2 single point on a slab in our DFT code, with a search for lower electronic states, 3 runs (66 to 71 atoms): 16 to 1,246 s each on 16 vCPUs (AMD EPYC, Intel Xeon).", "r²SCAN+rVV10 single point on a slab in our DFT code, with a search for lower electronic states, 2 runs (66 to 71 atoms): 117 to 154 s each on 16 vCPUs (AMD EPYC).", "optB88-vdW single point on a slab in our DFT code, with a search for lower electronic states, 2 runs (66 to 71 atoms): 36 to 76 s each on 16 vCPUs (AMD EPYC, Intel Xeon).", "RPBE single point on a slab in our DFT code, with a search for lower electronic states, 2 runs (66 to 71 atoms): 34 to 56 s each on 16 vCPUs (AMD EPYC, Intel Xeon).", "rev-vdW-DF2 relaxation of a held top in our DFT code, with the learned potential PET-MAD choosing the steps (71 atoms): 167 s on 16 vCPUs (AMD EPYC).", "rev-vdW-DF2 force constants of an adsorbate by finite differences in our DFT code (71 atoms): 321 s on 16 vCPUs (AMD EPYC)."]}